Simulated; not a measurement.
{"formula": "LaCuOSe", "space_group": "P4/nmm", "property": "relaxed structure and ground state", "method": {"name": "PBE", "program": "dft", "in_general": "The crystal is relaxed with density functional theory in a plane-wave PAW code, using PBE, a GGA functional, with spin. DFT starts from a learned potential's guess (PET-MAD or PET-OMat) where that lies near the starting structure, and from the starting structure too where the guess goes far. A few collinear magnetic orders are tried wherever a moment survives, and the relaxation keeps the starting symmetry unless such an order lowers it. All this is at 0 K, for perfectly ordered crystals, without zero-point energy, spin–orbit coupling, a Hubbard U or long-range dispersion forces."}, "structure": {"origin_choice": 2, "cell": {"a": 4.075, "c": 8.852}, "sites": [["La", "2c", 0.25, 0.25, 0.3603], ["Cu", "2a", 0.75, 0.25, 0], ["O", "2b", 0.75, 0.25, 0.5], ["Se", "2c", 0.25, 0.25, 0.8316]], "relaxed_in": "PBE", "starting_structure": "a measured one from the Crystallography Open Database", "before_relaxation": {"space_group": "P4/nmm", "origin_choice": 2, "cell": {"a": 4.067, "c": 8.798}, "sites": [["La", "2c", 0.25, 0.25, 0.3602], ["Cu", "2a", 0.75, 0.25, 0], ["O", "2b", 0.75, 0.25, 0.5], ["Se", "2c", 0.25, 0.25, 0.8302]]}}, "values": {"volume_Å3_per_atom": 18.38, "density_g_per_cm3": 6.72, "formation_energy_eV_per_atom": -2.004, "band_gap_eV": 1.5, "least_direct_gap_eV": 1.5, "magnetic_order": "none"}, "measured": ["Measured at an unlisted temperature: a = 4.067 Å and c = 8.798 Å (Ueda and Hosono, Thin Solid Films 411, 115, 2002; COD 1532344). The relaxed volume is 1.0% larger. In the measured cell, the relaxed fractional coordinates put every atom within 0.02 Å of its measured place."], "notes_on_the_results": {"notes": ["Relaxed LaCuOSe: space group P4/nmm, 8 atoms in the primitive cell, 18.38 Å³ per atom, 6.72 g/cm³", "Neighbours: La has 4 O at 2.38 Å and 4 Se at 3.34 Å. Cu has 4 Se at 2.53 Å and 4 Cu at 2.88 Å [CuSe₄ tetrahedron]. O has 4 La at 2.38 Å. Se has 4 Cu at 2.53 Å and 4 La at 3.34 Å. The shortest La–Cu distance is 3.78 Å and La–La 3.80 Å.", "Formation energy: −2.004 eV per atom, from double hcp La (space group P6_3/mmc), fcc Cu (space group Fm-3m), O₂ molecules and trigonal Se (space group P3_121).", "Magnetism: no moments survive from a start with parallel spins.", "Band gap (PBE): 1.50 eV, direct, at Γ."]}, "run_times": {"this_calculation": ["PBE single point, 2 runs (8 atoms): 6 s (64 k-points, spin-polarised) and 10 s (294 k-points) on 4 vCPUs (AMD EPYC).", "PBE relaxation (8 atoms, 64 k-points, 6 steps): 11 s on 4 vCPUs (AMD EPYC).", "PBE single point with band energies, 2 runs (8 atoms, 64 k-points): 4 s (bands at 3 k-points) and 12 s (bands at 63 k-points) on 4 vCPUs (AMD EPYC).", "Together these used 2.9 vCPU-minutes."]}}